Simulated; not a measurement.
{"formula": "MnPt3", "space_group": "Pm-3m", "property": "thermal expansion", "method": {"name": "the quasi-harmonic approximation to first order (Grüneisen's relation), by finite displacements in r²SCAN", "program": "The DFT code for the forces and stresses, with our own scripts for the phonons and their sums", "known_error": "In our test of r²SCAN on 24 metals, mostly elements, the mean coefficient near 300 K was typically 10% from the measured one, and nine in ten were within 27%."}, "notes": ["The phonons are frozen waves at 2 special wavevectors, in supercells of up to 16 atoms, with the crystal pulled and pushed by up to 0.8%.", "The modes and the stiffness are kept as at 0 K, so above 300 K a real crystal's coefficient usually rises further than these do.", "The full quasi-harmonic approximation, which lets the crystal soften as it swells, is no surer than the first order. Here the full approximation takes each frequency as a straight line in the strain. In our test on seven cubic crystals, a fifth to a third of its rise over the first-order value came from that simplification.", "In our test, a finer set of wavevectors typically moved the Grüneisen parameter of a group of modes by under 0.1, but by up to 0.4, and its mean frequency by up to 6%.", "The listed modes are at the volume of 0 K, and their Grüneisen parameters are for pressure from all sides. A single mode's is less sure than a group's, above all at a low frequency.", "Left out are defects, melting and other changes of phase, and any anharmonicity beyond the modes' shift with strain.", "The spins are held in their order of 0 K at every temperature, so the change of volume as that order is lost, as in Invar, is left out too, as is their heat capacity.", "In our test of r²SCAN on magnetic metals, the mean coefficient was 1% too high for Fe, 18% too high for Co, 19% too low for Ni (against values from memory), and 2.4 times the measured one for Cr, which is near its Néel point.", "A mean coefficient is over the directions, and at one temperature unless a range is named. The bulk moduli are Reuss's bound. Those at 0 and 300 K are the static lattice's at those temperatures' volumes, so they have only the softening that comes from swelling. The modes are grouped by frequency, and their Grüneisen parameters are weighted by heat capacity. Those, the thermal pressures and any compliances are at the volume of 0 K with zero-point motion, and the mean coefficient is the thermal pressure over three times the modulus there.", "Wavevectors q are in the reciprocal axes of the conventional cell.", "The values leave out spin–orbit coupling.", "The remaining notes are on the crystal's structure and ground state.", "r²SCAN can give a metal moments that are too large, or that the real one lacks, and can choose the wrong order."], "caution": "The crystal's structure or ground state is in some doubt; see the notes after the results.", "values": {"mean_linear_expansion_at_300_K_1e-6_per_K": 9.9, "mean_linear_expansion_by_temperature_1e-6_per_K": {"100 K": 7.3, "200 K": 9.4, "300 K": 9.9, "400 K": 10.1, "500 K": 10.3, "700 K": 10.5, "1000 K": 10.6, "1300 K": 10.8}, "mean_linear_expansion_from_300_to_1000_K_1e-6_per_K": 10.4, "fully_quasi_harmonic_expansion_at_300_K_1e-6_per_K": 10.6, "electrons_part_of_expansion_1e-6_per_K": 0.2, "mean_gruneisen_parameter_at_300_K": 2.45, "mean_frequency_by_third_of_the_modes_cm-1": {"lowest": 86, "middle": 133, "highest": 199}, "gruneisen_parameter_by_third_of_the_modes": {"lowest": 2.3, "middle": 2.6, "highest": 2.5}, "part_of_mean_expansion_by_third_of_the_modes_1e-6_per_K": {"lowest": 3.1, "middle": 3.5, "highest": 3.2}, "thermal_pressure_at_300_K_MPa_per_K": 6.6, "zero_point_swelling_percent_of_volume": 0.31, "volume_at_300_K_Å3_per_atom": 15.08, "density_at_300_K_g_per_cm3": 17.63, "static_bulk_modulus_GPa": 226, "bulk_modulus_at_0_K_GPa": 223, "bulk_modulus_at_300_K_GPa": 216, "heat_capacity_at_constant_pressure_at_300_K_J_per_K_mol_atoms": 25.0, "specific_heat_at_300_K_J_per_g_K": 0.156, "electrons_part_of_heat_capacity_J_per_K_mol_atoms": 0.5, "calculated_wavevectors": [{"at": "q = (1/4, 1/4, 0)", "percent_of_zone": 50.0, "modes_as_cm-1_and_gruneisen_parameter": [[54, 1.9], [70, 2.6], [104, 2.5], [104, 2.6], [115, 2.6], [126, 2.7], [143, 2.5], [159, 2.6], [177, 2.56], [200, 2.48], [205, 2.48], [205, 2.42]]}, {"at": "q = (1/2, 1/4, 1/4)", "percent_of_zone": 50.0, "modes_as_cm-1_and_gruneisen_parameter": [[82, 2.3], [87, 2.0], [90, 2.0], [100, 2.6], [119, 2.6], [128, 2.5], [135, 2.6], [137, 2.7], [191, 2.52], [202, 2.55], [205, 2.38], [209, 2.45]]}]}, "measured": ["Measured: volume 14.83 Å³/atom (diffraction).", "Measured: volume 14.80 Å³/atom (diffraction)."], "structure": {"cell": {"a": 3.909}, "sites": [["Mn", "1a", 0, 0, 0], ["Pt", "3c", 0, 0.5, 0.5]], "relaxed_in": "r²SCAN", "starting_structure": "a measured one from the Crystallography Open Database"}, "ground_state": {"method": "r²SCAN", "program": "dft", "energy_above_hull_meV_per_atom": 0, "magnetic_order": "ferromagnetic"}, "notes_on_the_results": {"notes": ["The wavevectors were chosen by the learned potential PET-OMat, which gives 12.1 × 10⁻⁶/K for the mean coefficient, on a structure that the potential relaxed and DFT didn't. In our tests such a set typically missed a denser one's mean coefficient by 1%, and one time in ten by 4%.", "No mode at these wavevectors has a negative Grüneisen parameter.", "In DFT the crystal has no imaginary mode at the wavevectors that were calculated for these numbers, near the volume that zero-point motion gives it. The electrons are smeared by 0.25 eV, which can hide an instability that comes from states near the Fermi level. The crystal is stable throughout the zone in the learned potential PET-OMat, on a structure that the potential relaxed and DFT didn't.", "A separate calculation of its harmonic spectrum, by frozen waves, found no imaginary mode at its own wavevectors.", "The remaining notes are on the crystal's structure and ground state.", "Learned potentials relaxed some other structures of this formula and put them higher, and DFT didn't calculate them, so one may still be lower."]}, "run_times": {"this_property": ["The learned potential PET-OMat, relaxation, and quasi-harmonic phonons in supercells (4-atom unit cell): 38 s on 4 vCPUs (AMD EPYC).", "r²SCAN single point, 6 runs (4 atoms, 2,916 k-points, spin-polarised): 20 to 25 s each on 4 vCPUs (AMD EPYC), summing to 2.3 min.", "r²SCAN single point, 10 runs (16 atoms, 120 k-points, spin-polarised): 41 to 56 s each on 16 vCPUs (AMD EPYC), summing to 8.2 min.", "Together these used 2.4 vCPU-hours."]}}